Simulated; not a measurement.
{"formula": "Zn2SeS", "space_group": "P3m1", "property": "infrared spectrum", "method": {"name": "r²SCAN, from the harmonic vibrations at Γ and the Born charges", "program": "dft", "known_error": "In our tests of r²SCAN on 200 measured infrared and Raman lines of 41 crystals, half of the frequencies were within 1.6% and nine in ten within 7%, soft ones worst, but no intensity was compared with a measurement."}, "notes": ["By symmetry, the optical modes are 3A1 + 3E, seen in both Raman and infrared spectra.", "Only a few kinds of bond are examined in naming a mode's motion, so it may also stretch others.", "The lines are at their harmonic, transverse frequencies. Stability away from Γ wasn't calculated. Intensities are areas, averaged over directions and for a mole of the formula as it's written. A relative one has the largest as 100. Brackets give the direction of the field that is absorbed. Only the main shares of the kinetic energy are given.", "The remaining notes are on the crystal's structure and ground state.", "The gap in r²SCAN is typically 20 to 30% too narrow, by our tests."], "caution": "The crystal's structure or ground state is in some doubt; see the notes after the results.", "values": {"infrared_active_lines": 6, "strongest_line_cm-1": 258, "its_intensity_km_per_mol": 375, "total_intensity_km_per_mol": 895, "highest_polar_longitudinal_frequency_cm-1": 334, "lines": [{"frequency_cm-1": 63, "symmetry": "E (⊥ c)", "relative_intensity": 0, "raman_active": true, "kinetic_energy": "Zn 66%, Se 19%"}, {"frequency_cm-1": 187, "symmetry": "A1 (∥ c)", "relative_intensity": 0, "raman_active": true, "kinetic_energy": "Zn 93%"}, {"frequency_cm-1": 209, "symmetry": "A1 (∥ c)", "relative_intensity": 44, "raman_active": true, "kinetic_energy": "Se 60%, Zn 40%", "motion": "stretches Zn–Se"}, {"frequency_cm-1": 215, "symmetry": "E (⊥ c)", "relative_intensity": 52, "raman_active": true, "kinetic_energy": "Zn 52%, Se 48%", "motion": "stretches Zn–Se"}, {"frequency_cm-1": 258, "symmetry": "E (⊥ c)", "relative_intensity": 100, "raman_active": true, "kinetic_energy": "S 72%, Zn 28%", "motion": "stretches Zn–S"}, {"frequency_cm-1": 302, "symmetry": "A1 (∥ c)", "relative_intensity": 41, "raman_active": true, "kinetic_energy": "S 82%", "motion": "stretches Zn–S"}]}, "structure": {"cell": {"a": 3.903, "c": 6.411}, "sites": [["Zn", "1a", 0, 0, 0], ["Zn", "1b", "1/3", "2/3", 0.4775], ["Se", "1a", 0, 0, 0.6166], ["S", "1b", "1/3", "2/3", 0.1136]], "relaxed_in": "r²SCAN", "starting_structure": "a calculated one from the Open Quantum Materials Database"}, "ground_state": {"method": "r²SCAN", "program": "dft", "energy_above_hull_meV_per_atom": 16, "magnetic_order": "none"}, "notes_on_the_results": {"notes": ["The Born charges, as means over directions and each element's atoms, are 2.00 for Zn, −1.91 for Se and −2.09 for S.", "The remaining notes are on the crystal's structure and ground state.", "Another structure of this formula, one from the Materials Project in space group P-4m2, lies 6 meV per atom below the crystal."]}, "run_times": {"this_property": ["r²SCAN DFPT Γ-point phonons, permittivity and Born charges with their ground state (4 atoms, 240 k-points, further k-points of its own for the field's response): 36 s on 4 vCPUs (AMD EPYC)."]}}